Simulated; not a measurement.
{"formula": "HfNbRu2", "space_group": "P4/mmm", "property": "orbital make-up of the electronic states", "method": {"name": "r²SCAN, with Löwdin's projections of the states", "program": "our DFT code", "known_error": "In our tests on 61 crystals, our DFT code and VASP agreed within 0.05 eV on a centre and 1 point on a share nine times in ten, but another choice of orbitals often changes a share by 10 to 60% of itself, and typically moves a centre by 0.1 eV, or by 0.3 for an early metal's d and 0.7 for a metal's p."}, "notes": ["Our DFT code projects the states on free atoms' orbitals, made orthogonal by Löwdin's method, and our own script averages over energy, so counts and shares are approximate.", "A shell's centre is the mean energy of the middle 80% of its filled states, over all its element's atoms, and its marks are the means around their 10% and 90% points. Its count includes its share of the bonds, so a formally empty shell has one too.", "Energies are from the Fermi level, and states are counted down to −12 eV, or −17 for Hf 5d and Nb 4d. A shell may have gaps between its marks, so its centre is a mean and needn't be a level. Weight in a distant band can pull a mark far out, and the centre too.", "Densities of states are of both spins, and are converged to about 5%, except beside narrow peaks and in dips. Those at the Fermi level are averaged over about 0.1 eV, so beside a steep edge they take in its tail.", "The rest of the states lies in shells that aren't named, such as most elements' outer s, or in no orbital, as between the atoms. Most metals' empty p shells aren't projected on, so their neighbours' counts and shares take in part of that weight.", "These states are calculated without spin–orbit coupling, which would split Hf 5d."], "caution": "The crystal's structure or ground state is in some doubt; see the notes after the results.", "structure": {"cell": {"a": 3.177, "c": 6.448}, "sites": [["Hf", "1a", 0, 0, 0], ["Nb", "1b", 0, 0, 0.5], ["Ru", "2h", 0.5, 0.5, 0.2525]], "relaxed_in": "r²SCAN", "starting_structure": "a calculated one from the Alexandria database"}, "values": {"filled_shells": {"Hf 5d": {"electrons_per_atom": 2.9, "centre_eV": -3.5, "lower_mark_eV": -5.3, "upper_mark_eV": -1.4}, "Nb 4d": {"electrons_per_atom": 4.0, "centre_eV": -3.42, "lower_mark_eV": -5.2, "upper_mark_eV": -0.8}, "Ru 4d": {"electrons_per_atom": 7.3, "centre_eV": -3.39, "lower_mark_eV": -5.0, "upper_mark_eV": -1.8}}, "states_at_the_fermi_level_per_eV_per_atom": 0.78, "mean_states_per_eV_per_atom_in_ranges_from_the_fermi_level": {"−1.5 to 0 eV": 0.33, "−0.3 to 0 eV": 0.52, "0 to 0.3 eV": 1.12, "0 to 1.5 eV": 1.37}, "shares_at_the_fermi_level_percent": {"Ru 4d": 48, "Nb 4d": 39, "Hf 5d": 7, "the rest": 6}, "states_at_the_fermi_level_per_eV_per_atom_of_its_element": {"Hf 5d": 0.21, "Nb 4d": 1.22, "Ru 4d": 0.75}}, "ground_state": {"method": "r²SCAN", "program": "our DFT code", "energy_above_hull_meV_per_atom": 54, "magnetic_order": "ferromagnetic", "kind_of_order_is_decided_in_this_method": false}, "notes_on_the_results": {"notes": ["Within 1.5 eV of the Fermi level the density of states, per eV and atom and averaged over about 0.1 eV, is highest (1.62) at +0.90 eV. Within 1.5 eV of the Fermi level it is lowest (0.21) at −0.70 eV.", "The remaining notes are on the crystal's structure and ground state.", "The magnetic order is undecided, since the lowest states are too close to rank with confidence. DFT often gives a metal weak moments that the real one lacks, so this one's may not be real."]}, "run_times": {"this_property": ["Our DFT code, r²SCAN single point with density of states (4 atoms, 726 k-points, 4,410-point k-mesh for the density of states, spin-polarised): 60 s on 4 vCPUs (AMD EPYC)."]}}